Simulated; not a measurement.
{"formula": "LaCo2Ge", "space_group": "P6_3/mmc", "property": "magnetic ordering temperature, exchange couplings and magnons", "method": {"name": "r²SCAN linear response, with a classical Monte Carlo", "program": "The DFT code and UppASD 6.0.2"}, "notes": ["The spins are turned slightly, with all the electrons free to relax, and the energy is mapped on E = −Σ J e·e over pairs of unit vectors, so a positive J favours parallel spins.", "The response is on a k-mesh of 720 points, with 92 empty bands and a smearing of 0.1 eV.", "The Curie–Weiss temperature is much rougher than an ordering temperature, and can have the wrong sign where couplings compete.", "A coupling's neighbours are the number of such pairs that an atom of its first site has, on average.", "The remaining notes are on the crystal's structure and ground state.", "r²SCAN puts the magnetic metals Cr, Fe and Co too low in energy beside many of their compounds, so one that has been made can seem unstable, most of all where that element is among its competing phases.", "r²SCAN can give a metal moments that are too large, or that the real one lacks, and can choose the wrong order."], "caution": "Some of these results are doubtful; see the notes after them.", "structure": {"cell": {"a": 4.158, "c": 10.257}, "sites": [["La", "2c", "1/3", "2/3", 0.25], ["Co", "4f", "1/3", "2/3", 0.5206], ["Ge", "2a", 0, 0, 0]], "relaxed_in": "r²SCAN", "starting_structure": "a calculated one from the Alexandria database"}, "values": {"curie_temperature_K": 661, "mean_field_temperature_K": 1450, "curie_weiss_temperature_K": 1450, "model_keeps_the_order": true, "magnon_bandwidth_meV": 1100, "mean_spins_with_what_they_induce_μB": {"Co": 1.42}, "chief_couplings": [{"pair": "Co–Co", "distance_Å": 2.44, "neighbours": 3, "J_meV": 125.8}, {"pair": "Co–Co", "distance_Å": 4.16, "neighbours": 6, "J_meV": -6.1}, {"pair": "Co–Co", "distance_Å": 4.82, "neighbours": 3, "J_meV": 11.5}, {"pair": "Co–Co", "distance_Å": 5.55, "neighbours": 1, "J_meV": 5.5}, {"pair": "Co–Co", "distance_Å": 6.37, "neighbours": 6, "J_meV": -5.4}, {"pair": "Co–Co", "distance_Å": 7.2, "neighbours": 6, "J_meV": 3.3}]}, "ground_state": {"method": "r²SCAN", "program": "dft", "energy_above_hull_meV_per_atom": 193, "magnetic_order": "ferromagnetic"}, "notes_on_the_results": {"notes": ["In this calculation it is a metal. The moment on La (0.12 μB) counts as induced, and not as a spin.", "All of one atom's couplings add up to: Co +374 meV. The model fades them out between 7 and 14 Å, and each sum is of the faded ones, though the chief couplings are given whole.", "This order isn't quite stable in the model, but cooling it in UppASD finds nothing that is lower by a thousandth of its energy.", "In one direction its order has next to no stiffness, since its layers or chains are hardly coupled or since couplings cancel, and a lone layer or chain of such spins never quite orders. So the Monte Carlo's figure is only an estimate: the temperature at which the order spreads across the finite sample that was simulated, or across one of its layers. Whether and where the real crystal orders would depend on its anisotropy and on quantum fluctuations, which are left out.", "The magnons are from linear spin-wave theory without anisotropy, and some spins twist almost freely, at least in one direction, so no stiffness is given for the long waves. The higher magnons would be broadened by the electrons' spin flips."]}, "run_times": {"this_property": ["r²SCAN single point (8 atoms, 147 k-points, spin-polarised, light settings): 11 s on 4 vCPUs (Intel Xeon).", "r²SCAN single point with exchange couplings (8 atoms, 720 k-points, spin-polarised): 31 min on 16 vCPUs (Intel Xeon).", "UppASD, classical Heisenberg Monte Carlo temperature scan with the model's ground state and spin waves (4 spins and 602 couplings per cell, supercells of some thousands of spins): 68 s on 16 vCPUs (AMD EPYC).", "Together these used 8.6 vCPU-hours."]}}